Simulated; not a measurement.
{"material": "amorphous SiO₂/largely crystalline HfO₂ with an oxide layer of 50% Lu and 50% Sc", "family": "dipole layers between amorphous silica and largely crystalline hafnia", "design": {"dopant": "Sc", "codopant": "Lu", "share": 50}, "added_cations_1e14_per_cm2": {"Lu": 3.63, "Sc": 3.63}, "method": "Learned potentials made this structure. NEP89 quenched the two films, and PET-MAD relaxed them, and then, with every mass set to 25 u, melted the middle of the stack at 5000 K, held it at 3200 K for 4.5 ps, cooled it to 1400 K in 9 ps and then to 100 K, and relaxed it. r²SCAN at 500 eV (PAW, Γ point, dipole correction) then relaxed it for up to 12 steps, towards 0.12 eV/Å. Atoms tagged 0 stayed where the potentials put them, and those tagged 2 moved as one body. The undoped stacks' and crystalline oxides' values were calculated beforehand in the DFT code, with the same PAW files. A threshold shift is the vacuum step of a blank, which is the same stack with a layer of HfO₂, less this stack's.", "check_against_measurements": "This method missed its check: for six elements, differences between mean shifts were 0.32 V off, where 0.25 was allowed and predicting no change gives 0.44. That supports a large change's direction, and not its size. The other quantities are unchecked. No measured shift was compared for Lu. Measured with Sc alone, in other stacks: −0.05 V for a whole film of its oxide, with fixed charge taken out (Adachi et al., ECS Transactions 11(4), 157, 2007).", "limits": "There is no silicon channel, gate metal or fixed charge, and the layer was put at the interface by hand. The potentials have no explicit long-range electrostatics. PET-MAD's energies favour large dipoles more than r²SCAN's do, so it probably exaggerates differences between layers. The slab's free faces can set its gap. The melt's height is fixed by an assumed volume for each oxide, which the added thickness mostly repeats.", "note": "This is one small glass. Its step scatters from glass to glass by 0.6 to 1.2 V, depending on the layer, so only the mean of many is a prediction. A state's shares are as the DFT code divides it among the atoms, and another division would give other shares.", "zero_of_the_shifts": "The blank only adds HfO₂ to HfO₂, which should shift nothing, yet its vacuum step lies 0.26 ± 0.05 V from that of the stack with no layer, for an unknown cause. So the zero of these shifts is unsure by about that much, and those from the blank were mostly more negative than the measured ones. This layer's mean shift is negative from the blank and positive from the stack with no layer, so the calculation doesn't show which way it moves a threshold.", "threshold_shift_of_all_cells_V": {"mean": -0.151, "standard_error": 0.079, "cells": 128, "mean_from_the_stack_with_no_layer": 0.113}, "r2SCAN": {"vacuum_step_hafnia_less_silica_eV": -1.799, "slab_gap_eV": 4.077, "highest_filled_state_shares": {"O": 0.85, "Si": 0.02, "Hf": 0.01, "Sc": 0.01, "Lu": 0.11}, "lowest_empty_state_shares": {"O": 0.39, "Si": 0.0, "Hf": 0.6, "Sc": 0.0, "Lu": 0.0}, "threshold_shift_V": -0.031, "largest_force_left_eV_per_angstrom": 0.081, "dopants": {"Lu": {"effective_coordination_number": 5.63, "oxygen_bond_angstrom": 2.212, "share_of_its_oxygens_on_Si": 0.25, "share_of_its_oxygens_on_Hf": 0.75}, "Sc": {"effective_coordination_number": 4.84, "oxygen_bond_angstrom": 2.075, "share_of_its_oxygens_on_Si": 0.62, "share_of_its_oxygens_on_Hf": 0.44}}, "Si_O_Si_bridges": 38, "oxygens_on_one_Si": 20, "O_O_bonds": 0}, "structure_from_the_learned_potentials": {"cell_angstrom": [10.5, 10.5, 29.0], "elements": "O O Si O O Si O O O O Si Si O Si O O Si Si Si O Si O O O Si Si O O O O Si Si O O O O Si O O O O O Si O Si Si O Si O O O O Si O O O O O O O O Si O Si Si Si O O Si O O O O O Hf O O O O O O Hf Hf Hf Hf O Hf Hf O O O O O O O Hf O Hf O O O O O O Hf O Hf Hf O O Hf O Hf O O O O O Hf Hf Hf O O Hf O O O Hf O O O Hf Hf O O Hf O O O O Hf Hf O O O O Sc Sc O O O Sc O Lu O O Lu Lu Sc O O O O Lu", "tags": "10011100110111100111001010010100011010000001010000110001011001111111010121122121211112211111222221211221122211222122111111112222111221221211222211111111111111111111", "positions_angstrom": [[0.918, 6.191, 12.678], [4.109, 6.675, 7.552], [1.584, 4.051, 8.075], [6.251, 2.839, 15.661], [6.472, 3.538, 10.764], [1.956, 7.328, 12.101], [2.352, 7.379, 5.798], [8.678, 5.124, 7.692], [7.744, 1.409, 11.335], [8.882, 3.376, 9.794], [1.629, 8.667, 6.519], [7.959, 2.992, 11.058], [5.351, 3.916, 18.396], [1.879, 8.891, 9.695], [6.605, 9.828, 12.499], [1.655, 8.47, 8.145], [7.398, 9.168, 8.608], [6.005, 6.764, 17.864], [6.727, 9.359, 14.051], [3.373, 1.956, 15.362], [3.836, 0.393, 6.377], [2.869, 3.189, 7.607], [0.532, 1.492, 15.091], [0.127, 3.354, 7.911], [3.536, 0.728, 16.401], [7.943, 5.652, 6.328], [7.91, 9.407, 5.508], [1.952, 7.475, 10.486], [6.96, 10.434, 7.688], [3.237, 9.746, 9.937], [5.672, 6.67, 7.972], [6.789, 10.482, 6.067], [5.194, 10.15, 5.827], [0.757, 9.804, 10.476], [6.794, 6.04, 19.148], [5.534, 3.272, 6.733], [0.931, 10.12, 12.09], [0.074, 8.82, 6.031], [6.182, 8.06, 8.667], [6.534, 6.389, 6.64], [7.602, 4.289, 5.456], [2.514, 9.981, 6.125], [3.943, 3.288, 6.377], [5.47, 0.478, 10.31], [9.007, 8.393, 6.234], [6.845, 0.092, 11.083], [3.984, 0.674, 7.982], [2.973, 6.073, 6.546], [8.116, 2.613, 7.358], [3.692, 1.853, 5.623], [3.404, 6.784, 12.615], [1.781, 4.08, 9.715], [9.042, 3.619, 8.206], [3.614, 4.779, 5.723], [7.008, 1.477, 5.423], [2.331, 7.098, 15.216], [8.846, 6.849, 5.681], [4.383, 4.772, 14.435], [8.572, 3.576, 12.446], [8.65, 8.45, 7.832], [5.913, 5.393, 8.94], [4.004, 0.64, 9.618], [1.883, 0.839, 12.513], [2.227, 8.546, 15.894], [2.891, 3.484, 10.756], [5.681, 4.925, 10.463], [1.614, 8.77, 12.742], [3.337, 1.984, 10.254], [7.038, 2.917, 6.192], [7.711, 9.623, 10.106], [1.665, 5.462, 7.297], [4.133, 4.52, 10.683], [0.342, 5.981, 23.571], [8.253, 8.966, 14.572], [3.368, 4.231, 19.215], [7.983, 7.722, 21.562], [5.262, 0.727, 21.757], [1.648, 5.794, 19.062], [8.027, 2.47, 23.517], [10.312, 4.344, 17.595], [0.337, 2.481, 23.576], [6.969, 0.98, 16.482], [3.047, 7.799, 19.343], [0.211, 4.445, 19.48], [4.811, 4.121, 16.29], [0.335, 9.484, 23.577], [6.735, 4.222, 23.144], [8.399, 7.543, 19.27], [9.102, 9.451, 19.79], [4.651, 7.566, 18.104], [9.741, 6.549, 15.403], [7.988, 2.505, 17.787], [7.983, 4.22, 21.559], [8.027, 9.467, 23.523], [5.262, 4.227, 21.754], [1.485, 7.732, 23.148], [0.012, 0.729, 21.76], [1.932, 0.986, 19.574], [2.732, 7.738, 21.561], [4.078, 9.495, 19.943], [10.014, 10.31, 12.834], [7.982, 0.719, 21.564], [5.262, 7.73, 21.756], [7.298, 7.74, 17.472], [7.671, 3.381, 14.267], [0.01, 7.732, 21.761], [4.147, 2.477, 22.043], [6.733, 7.722, 23.147], [2.424, 3.572, 12.346], [9.244, 2.841, 19.96], [1.483, 0.732, 23.151], [8.032, 5.966, 23.517], [9.398, 2.476, 22.046], [2.517, 0.735, 17.693], [5.586, 2.475, 23.571], [2.778, 9.483, 23.522], [9.125, 0.1, 16.9], [6.678, 2.135, 20.005], [7.216, 3.832, 19.338], [0.218, 9.421, 17.946], [9.76, 10.417, 14.784], [6.103, 10.432, 15.048], [5.963, 5.802, 16.543], [8.493, 0.942, 19.323], [2.733, 4.23, 21.558], [2.783, 5.982, 23.512], [2.78, 2.485, 23.52], [9.4, 5.976, 22.045], [0.035, 0.959, 18.716], [1.582, 3.015, 19.434], [3.982, 5.997, 19.992], [9.396, 9.479, 22.049], [6.732, 0.722, 23.148], [6.989, 0.041, 18.368], [5.589, 5.975, 23.568], [4.15, 5.978, 22.04], [8.319, 1.439, 14.908], [0.012, 4.226, 21.76], [9.278, 5.857, 19.969], [3.845, 2.263, 19.916], [1.488, 4.229, 23.146], [4.146, 9.479, 22.047], [5.585, 9.475, 23.575], [2.733, 0.736, 21.565], [6.082, 7.913, 14.368], [1.475, 9.438, 19.558], [10.007, 5.306, 13.951], [1.978, 2.171, 13.899], [9.933, 7.615, 18.044], [6.181, 6.061, 11.444], [4.955, 0.986, 17.172], [2.555, 5.259, 13.701], [3.052, 4.484, 17.226], [5.212, 0.7, 19.302], [7.396, 5.438, 14.177], [2.036, 8.104, 17.502], [9.946, 2.452, 16.668], [5.432, 6.294, 13.299], [7.796, 7.032, 15.47], [1.178, 4.504, 14.866], [9.217, 3.854, 15.213], [3.323, 9.733, 15.72], [0.722, 9.278, 15.828], [1.077, 5.914, 16.725]]}, "structure_after_r2SCAN": {"cell_angstrom": [10.5, 10.5, 29.0], "elements": "O O Si O O Si O O O O Si Si O Si O O Si Si Si O Si O O O Si Si O O O O Si Si O O O O Si O O O O O Si O Si Si O Si O O O O Si O O O O O O O O Si O Si Si Si O O Si O O O O O Hf O O O O O O Hf Hf Hf Hf O Hf Hf O O O O O O O Hf O Hf O O O O O O Hf O Hf Hf O O Hf O Hf O O O O O Hf Hf Hf O O Hf O O O Hf O O O Hf Hf O O Hf O O O O Hf Hf O O O O Sc Sc O O O Sc O Lu O O Lu Lu Sc O O O O Lu", "tags": "10011100110111100111001010010100011010000001010000110001011001111111010121122121211112211111222221211221122211222122111111112222111221221211222211111111111111111111", "positions_angstrom": [[0.615, 6.176, 12.558], [4.109, 6.675, 7.552], [1.584, 4.051, 8.075], [5.898, 2.72, 15.481], [6.468, 3.576, 10.787], [1.686, 7.31, 12.039], [2.352, 7.379, 5.798], [8.678, 5.124, 7.692], [7.652, 1.426, 11.382], [8.866, 3.335, 9.785], [1.629, 8.667, 6.519], [7.94, 2.989, 11.048], [4.892, 3.763, 18.215], [1.796, 8.917, 9.682], [6.442, 9.79, 12.409], [1.655, 8.47, 8.145], [7.398, 9.168, 8.608], [5.553, 6.621, 17.646], [6.443, 9.241, 13.929], [3.012, 1.942, 15.278], [3.836, 0.393, 6.377], [2.869, 3.189, 7.607], [0.179, 1.406, 15.0], [0.127, 3.354, 7.911], [3.132, 0.64, 16.242], [7.943, 5.652, 6.328], [7.91, 9.407, 5.508], [1.78, 7.485, 10.439], [6.96, 10.434, 7.688], [3.155, 9.762, 9.959], [5.672, 6.67, 7.972], [6.789, 10.482, 6.067], [5.194, 10.15, 5.827], [0.628, 9.834, 10.378], [6.35, 5.906, 18.936], [5.534, 3.272, 6.733], [0.684, 10.108, 12.002], [0.074, 8.82, 6.031], [6.182, 8.06, 8.667], [6.534, 6.389, 6.64], [7.602, 4.289, 5.456], [2.514, 9.981, 6.125], [3.943, 3.288, 6.377], [5.431, 0.488, 10.262], [9.007, 8.393, 6.234], [6.786, 0.093, 11.047], [3.984, 0.674, 7.982], [2.973, 6.073, 6.546], [8.116, 2.613, 7.358], [3.692, 1.853, 5.623], [3.119, 6.735, 12.556], [1.773, 4.114, 9.698], [9.042, 3.619, 8.206], [3.614, 4.779, 5.723], [7.008, 1.477, 5.423], [1.943, 6.997, 15.065], [8.846, 6.849, 5.681], [4.008, 4.636, 14.306], [8.567, 3.602, 12.422], [8.65, 8.45, 7.832], [5.913, 5.393, 8.94], [3.95, 0.633, 9.61], [1.545, 0.872, 12.461], [1.817, 8.456, 15.718], [2.834, 3.468, 10.748], [5.642, 4.933, 10.451], [1.372, 8.766, 12.674], [3.277, 1.969, 10.254], [7.038, 2.917, 6.192], [7.711, 9.657, 10.097], [1.665, 5.462, 7.297], [4.117, 4.469, 10.739], [-0.144, 5.886, 23.391], [7.955, 8.854, 14.476], [2.933, 4.129, 19.015], [7.496, 7.628, 21.382], [4.776, 0.632, 21.577], [1.202, 5.733, 18.893], [7.541, 2.376, 23.337], [9.889, 4.271, 17.453], [-0.149, 2.386, 23.396], [6.586, 0.87, 16.308], [2.606, 7.692, 19.151], [-0.21, 4.371, 19.329], [4.365, 3.908, 16.115], [-0.151, 9.389, 23.397], [6.248, 4.127, 22.964], [7.943, 7.438, 19.064], [8.653, 9.336, 19.617], [4.216, 7.45, 17.922], [9.416, 6.387, 15.201], [7.574, 2.393, 17.63], [7.496, 4.125, 21.379], [7.541, 9.372, 23.342], [4.776, 4.132, 21.574], [0.998, 7.638, 22.968], [-0.474, 0.634, 21.58], [1.5, 0.879, 19.392], [2.246, 7.643, 21.381], [3.62, 9.41, 19.764], [9.72, 10.212, 12.677], [7.496, 0.624, 21.384], [4.776, 7.635, 21.576], [6.852, 7.599, 17.265], [7.34, 3.268, 14.125], [-0.476, 7.637, 21.581], [3.66, 2.383, 21.863], [6.247, 7.628, 22.967], [2.245, 3.555, 12.276], [8.797, 2.761, 19.787], [0.996, 0.637, 22.971], [7.546, 5.872, 23.337], [8.912, 2.381, 21.866], [2.112, 0.639, 17.523], [5.1, 2.38, 23.391], [2.292, 9.388, 23.342], [8.726, 0.008, 16.747], [6.231, 2.036, 19.836], [6.78, 3.713, 19.154], [-0.228, 9.317, 17.764], [9.415, 10.355, 14.608], [5.741, 10.274, 14.916], [5.49, 5.632, 16.362], [8.07, 0.837, 19.156], [2.247, 4.135, 21.378], [2.297, 5.887, 23.332], [2.294, 2.39, 23.34], [8.914, 5.881, 21.865], [-0.388, 0.862, 18.567], [1.138, 2.923, 19.221], [3.531, 5.889, 19.812], [8.91, 9.384, 21.868], [6.245, 0.627, 22.968], [6.572, -0.064, 18.214], [5.103, 5.881, 23.388], [3.664, 5.884, 21.86], [7.95, 1.324, 14.725], [-0.474, 4.132, 21.58], [8.826, 5.773, 19.79], [3.387, 2.154, 19.739], [1.001, 4.134, 22.966], [3.659, 9.384, 21.867], [5.098, 9.38, 23.395], [2.247, 0.641, 21.385], [5.798, 7.793, 14.208], [1.027, 9.333, 19.373], [9.676, 5.136, 13.724], [1.589, 2.229, 13.83], [9.472, 7.512, 17.833], [6.065, 6.116, 11.41], [4.56, 0.88, 16.992], [2.228, 5.232, 13.61], [2.6, 4.399, 17.044], [4.781, 0.6, 19.127], [7.047, 5.307, 14.053], [1.606, 8.012, 17.321], [9.567, 2.357, 16.563], [5.125, 6.155, 13.201], [7.497, 6.907, 15.312], [0.81, 4.31, 14.641], [8.823, 3.747, 15.132], [2.899, 9.666, 15.534], [0.314, 9.176, 15.654], [0.655, 5.814, 16.564]]}, "run_times": ["melt and quench of 2 cells with the learned potential PET-MAD, 64 runs (164 atoms): 2,068 to 5,318 s each on 4 vCPUs (AMD EPYC, Intel Xeon).", "r²SCAN relaxation, 128 runs (164 atoms): 130 to 958 s each on 16 vCPUs (AMD EPYC, Intel Xeon).", "HSE06 single point, 4 runs (164 atoms): 495 to 709 s each on 16 vCPUs (AMD EPYC)."]}